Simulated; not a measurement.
{"formula": "KMgCl3", "space_group": "P4/mbm", "property": "Seebeck coefficient against doping and temperature", "of": {"carriers": "holes"}, "method": {"name": "Boltzmann equation at a constant relaxation time, on HSE06's bands with spin–orbit coupling, as our own script fitted them to its levels and r²SCAN's", "program": "The DFT code and BoltzTraP2 26.3.1", "known_error": "In our only tests with gaps over 1 eV in r²SCAN, on three oxides and TiCoSb, whose gaps reach 2.2 eV, it fell short of all 14 measured coefficients, typically by a third."}, "notes": ["BoltzTraP2 interpolated the bands from 112 k-points that symmetry leaves distinct, and misses further points near the edges by about 3 meV.", "Each mass is that of one parabolic band with as many holes and the same conductivity or Seebeck coefficient.", "The values without an axis are for grains of all orientations side by side.", "While one sign of carrier conducts, the coefficient depends on how the relaxation time changes with energy, and not on its length. The second set of values has scattering in proportion to the density of states, which in doped crystals missed measurements by more, nearly always falling short, and sometimes had the wrong sign.", "Doping only moves the Fermi level in the static crystal's bands, which is crude at 10²¹ per cm³. Phonon drag and polarons are left out, and whether the crystal can be so doped or so heated isn't calculated.", "The remaining notes are on the crystal's structure and ground state.", "The gap of a halide in r²SCAN is typically 25 to 35% too narrow, by our tests."], "caution": "Some of these results are doubtful; see the notes after them.", "values": {"net_doping_per_cm3": [1e+18, 1e+19, 1e+20, 1e+21], "seebeck_coefficient_microvolt_per_K": {"300 K": [655, 458, 268, 106], "600 K": [750, 551, 354, 166], "900 K": [799, 600, 403, 210]}, "seebeck_coefficient_with_scattering_by_density_of_states_microvolt_per_K": {"300 K": [546, 351, 177, 75], "600 K": [679, 481, 288, 122], "900 K": [738, 540, 343, 156]}, "seebeck_coefficient_by_axis_microvolt_per_K": {"a": {"300 K": [661, 464, 275, 110], "600 K": [760, 562, 365, 179], "900 K": [815, 617, 419, 228]}, "c": {"300 K": [651, 454, 264, 104], "600 K": [741, 543, 346, 157], "900 K": [785, 586, 388, 194]}}, "conductivity_over_relaxation_time_1e18_per_ohm_m_s": {"300 K": [0.016, 0.16, 1.6, 14], "600 K": [0.014, 0.14, 1.4, 13], "900 K": [0.012, 0.12, 1.2, 11]}, "conductivity_over_relaxation_time_by_axis_1e18_per_ohm_m_s": {"a": {"300 K": [0.0095, 0.095, 0.94, 9.1], "600 K": [0.0089, 0.089, 0.89, 8.6], "900 K": [0.008, 0.08, 0.79, 7.6]}, "c": {"300 K": [0.029, 0.28, 2.8, 25], "600 K": [0.024, 0.24, 2.4, 22], "900 K": [0.019, 0.19, 1.9, 17]}}, "fermi_level_below_the_valence_band_top_eV": {"300 K": [-0.12, -0.06, 0.01, 0.1], "600 K": [-0.31, -0.19, -0.07, 0.07], "900 K": [-0.53, -0.35, -0.17, 0.03]}, "conductivity_mass_in_electron_masses": {"300 K": [1.8, 1.8, 1.8, 2.0], "600 K": [2.0, 2.0, 2.0, 2.2], "900 K": [2.4, 2.4, 2.4, 2.6]}, "seebeck_mass_in_electron_masses": {"300 K": [3.5, 3.5, 3.7, 3.9], "600 K": [3.6, 3.6, 3.6, 3.6], "900 K": [3.5, 3.5, 3.5, 3.5]}, "highest_power_factor_over_relaxation_time_1e10_W_per_m_K2_s": {"300 K": 17, "600 K": 36, "900 K": 48}, "doping_at_that_power_factor_per_cm3": {"300 K": 6e+20, "600 K": 1e+21, "900 K": 1e+21}, "seebeck_coefficient_at_that_power_factor_microvolt_per_K": {"300 K": 139, "600 K": 166, "900 K": 210}, "gap_of_these_bands_eV": 5.97}, "structure": {"cell": {"a": 6.912, "c": 5.058}, "sites": [["K", "2c", 0, 0.5, 0.5], ["Mg", "2a", 0, 0, 0], ["Cl", "2b", 0, 0, 0.5], ["Cl", "4g", 0.2006, 0.7006, 0]], "relaxed_in": "r²SCAN", "starting_structure": "a calculated one from the Materials Cloud three-dimensional crystals database, as copied in the data set Massive Atomic Diversity"}, "ground_state": {"method": "r²SCAN", "program": "dft", "energy_above_hull_meV_per_atom": 13, "magnetic_order": "none"}, "notes_on_the_results": {"notes": ["The bands are r²SCAN's, corrected by a fit to HSE06's own levels at 55 k-points. Near the edges the fit misses a point that is left out of it by about 2 meV, on average.", "The bands have a gap of 5.97 eV, against a gap of 5.44 eV in r²SCAN with spin–orbit coupling.", "Within 0.3 eV of their top, the valence bands have maxima at Z (one valley), at Z (one valley, 0.04 eV lower), at A (one valley, 0.09 eV lower), at Z (one valley, 0.25 eV lower) and further off at other points. Valleys with a barrier of under 15 meV between them count as one.", "The highest power factor is sought among the dopings of 10¹⁷ to 10²¹ per cm³ that give the coefficient the carriers' own sign, and leave the Fermi level within 0.5 eV of the gap. At 600 and 900 K it is still rising at one of those limits.", "The remaining notes are on the crystal's structure and ground state.", "The crystal lies 13 meV per atom above another structure of this formula, one from Alexandria in space group Pnma."]}, "run_times": {"this_property": ["r²SCAN+SOC single point with band energies, 3 runs (10 atoms, 48 k-points): from 7 s (bands at 19 k-points) to 18 s (bands at 106 k-points) on 16 vCPUs (AMD EPYC), summing to 35 s.", "r²SCAN+SOC single point with band energies (10 atoms, 48 k-points, bands at 7 k-points): 10 s on 4 vCPUs (AMD EPYC).", "Gaussian-process model of a hybrid's correction to the bands, 3 runs: 1 to 2 s each on 4 vCPUs (AMD EPYC), summing to 5 s.", "HSE06+SOC single point with band energies, 2 runs (10 atoms, 16 k-points, light settings): 81 s (bands at 20 k-points) and 85 s (bands at 28 k-points) on 16 vCPUs (AMD EPYC).", "BoltzTraP2, band interpolation and Boltzmann transport (10 atoms, 12 bands, 112 irreducible k-points): 4 s on 4 vCPUs (AMD EPYC).", "BoltzTraP2, band interpolation and search for valleys (10 atoms, 12 bands, 112 irreducible k-points): 2 s on 4 vCPUs (AMD EPYC).", "Together these used 55 vCPU-minutes."]}}